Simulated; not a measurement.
{"material": "amorphous SiO₂/largely crystalline HfO₂ with an oxide layer of 75% Ge and 25% Po", "family": "dipole layers between amorphous silica and largely crystalline hafnia", "design": {"dopant": "Po", "codopant": "Ge", "share": 75}, "added_cations_1e14_per_cm2": {"Ge": 5.44, "Po": 1.81}, "method": "Learned potentials made this structure. NEP89 quenched the two films, and PET-MAD relaxed them, and then, with every mass set to 25 u, melted the middle of the stack at 5000 K, held it at 3200 K for 4.5 ps, cooled it to 1400 K in 9 ps and then to 100 K, and relaxed it. r²SCAN at 500 eV (PAW, Γ point, dipole correction) then relaxed it for up to 12 steps, towards 0.12 eV/Å. Atoms tagged 0 stayed where the potentials put them, and those tagged 2 moved as one body. The undoped stacks' and crystalline oxides' values were calculated beforehand in the DFT code, with the same PAW files. A threshold shift is the vacuum step of a blank, which is the same stack with a layer of HfO₂, less this stack's.", "check_against_measurements": "This method missed its check: for six elements, differences between mean shifts were 0.32 V off, where 0.25 was allowed and predicting no change gives 0.44. That supports a large change's direction, and not its size. The other quantities are unchecked. No measured shift was compared for Ge. No measured shift was compared for Po.", "limits": "There is no silicon channel, gate metal or fixed charge, and the layer was put at the interface by hand. The potentials have no explicit long-range electrostatics. PET-MAD's energies favour large dipoles more than r²SCAN's do, so it probably exaggerates differences between layers. The slab's free faces can set its gap. The melt's height is fixed by an assumed volume for each oxide, which the added thickness mostly repeats.", "note": "This is one small glass. Its step scatters from glass to glass by 0.6 to 1.2 V, depending on the layer, so only the mean of many is a prediction. A state's shares are as the DFT code divides it among the atoms, and another division would give other shares.", "zero_of_the_shifts": "The blank only adds HfO₂ to HfO₂, which should shift nothing, yet its vacuum step lies 0.26 ± 0.05 V from that of the stack with no layer, for an unknown cause. So the zero of these shifts is unsure by about that much, and those from the blank were mostly more negative than the measured ones.", "threshold_shift_of_all_cells_V": {"mean": -0.609, "standard_error": 0.074, "cells": 126, "mean_from_the_stack_with_no_layer": -0.348}, "r2SCAN": {"vacuum_step_hafnia_less_silica_eV": 0.476, "slab_gap_eV": 2.105, "highest_filled_state_shares": {"Si": 0.0, "O": 0.95, "Hf": 0.05, "Po": 0.0, "Ge": 0.0}, "lowest_empty_state_shares": {"Si": 0.03, "O": 0.46, "Hf": 0.01, "Po": 0.5, "Ge": 0.01}, "threshold_shift_V": -1.327, "largest_force_left_eV_per_angstrom": 0.338, "dopants": {"Ge": {"effective_coordination_number": 3.97, "oxygen_bond_angstrom": 1.763, "share_of_its_oxygens_on_Si": 0.24, "share_of_its_oxygens_on_Hf": 0.52}, "Po": {"effective_coordination_number": 3.71, "oxygen_bond_angstrom": 2.068, "share_of_its_oxygens_on_Si": 0.62, "share_of_its_oxygens_on_Hf": 0.38}}, "Si_O_Si_bridges": 41, "oxygens_on_one_Si": 14, "O_O_bonds": 0}, "structure_from_the_learned_potentials": {"cell_angstrom": [10.5, 10.5, 29.0], "elements": "Si O Si O O O O O O Si O O O O Si Si O Si O Si O O O O Si O Si Si O O Si O O Si Si Si O O O Si O Si O O O Si Si Si Si O O O O O O O O O O O Si Si O O Si O O Si O O O O O O O Hf Hf O O Hf O O O Hf O O Hf O Hf O O Hf O Hf O O Hf Hf O O Hf O O Hf O O O O Hf Hf Hf O O O O O Hf O Hf O O O O O O O O Hf Hf O O O Hf Hf Hf O O O O O O Hf Hf O O Po Ge O O O O O O Ge O O O Ge O O O Ge Ge O O O Ge Po", "tags": "000101000011010100011110011110011111011001010010000110010001110111100011112121111121212121212111112212112121222211122122222112111221221212221222111111111111111111111111", "positions_angstrom": [[9.522, 5.212, 6.342], [1.116, 10.161, 7.553], [8.882, 2.516, 6.336], [2.3, 9.659, 11.472], [2.77, 6.05, 5.51], [8.221, 2.928, 12.697], [8.828, 3.955, 5.559], [6.67, 3.954, 8.909], [2.35, 8.626, 5.628], [1.227, 9.735, 5.963], [7.48, 1.048, 17.767], [1.132, 1.776, 15.494], [7.623, 1.512, 6.069], [4.04, 8.222, 9.983], [9.323, 7.994, 6.282], [3.37, 4.411, 9.082], [2.025, 3.406, 5.248], [4.542, 7.228, 8.793], [2.175, 1.933, 7.298], [3.032, 0.493, 10.94], [8.78, 1.336, 10.5], [0.749, 1.817, 9.425], [2.399, 1.902, 11.464], [5.944, 7.46, 7.974], [6.15, 8.318, 6.594], [4.544, 0.448, 11.423], [7.066, 1.148, 16.2], [10.302, 8.05, 9.376], [2.929, 0.424, 9.326], [8.635, 5.38, 7.71], [1.447, 2.0, 5.841], [9.32, 7.085, 10.266], [6.347, 2.168, 10.732], [6.902, 9.384, 11.992], [8.998, 2.769, 11.266], [1.314, 2.78, 10.62], [1.71, 0.561, 5.12], [4.261, 3.107, 9.426], [5.746, 8.268, 12.224], [3.375, 7.465, 6.078], [9.518, 6.581, 5.5], [5.666, 1.453, 12.017], [7.717, 8.217, 6.175], [4.279, 5.726, 9.428], [3.365, 7.484, 7.704], [2.111, 4.739, 6.224], [2.633, 8.193, 10.843], [8.258, 4.146, 8.685], [6.875, 0.624, 7.235], [3.033, 4.495, 7.519], [9.944, 7.774, 7.788], [7.29, 9.635, 10.437], [0.073, 3.012, 11.606], [5.924, 9.937, 6.687], [8.842, 2.826, 7.934], [9.888, 9.585, 9.754], [4.935, 7.755, 5.623], [0.576, 4.932, 6.722], [10.242, 9.147, 5.594], [1.352, 7.774, 9.896], [8.511, 10.442, 9.681], [5.802, 2.677, 9.31], [5.98, 1.523, 8.227], [7.044, 2.646, 15.534], [0.296, 7.468, 14.224], [8.768, 4.055, 10.242], [8.246, 8.71, 12.706], [1.67, 0.915, 8.451], [10.326, 1.927, 5.964], [8.086, 10.448, 8.08], [2.043, 4.14, 10.04], [8.15, 0.419, 15.239], [6.66, 0.333, 12.698], [3.929, 3.395, 14.954], [1.438, 4.739, 23.875], [3.742, 3.46, 16.886], [8.443, 6.184, 22.345], [1.54, 1.144, 20.248], [8.568, 1.203, 20.107], [8.969, 10.082, 18.687], [5.634, 0.322, 15.984], [0.264, 9.023, 19.093], [6.686, 2.348, 21.869], [10.482, 2.363, 19.803], [1.431, 2.295, 23.812], [9.98, 4.108, 18.764], [3.187, 3.591, 23.451], [9.199, 6.976, 14.461], [6.688, 3.598, 23.456], [2.159, 7.253, 18.127], [4.941, 9.989, 23.872], [2.035, 8.245, 19.884], [10.185, 7.591, 21.854], [1.349, 5.216, 18.618], [1.23, 7.002, 15.406], [5.067, 5.128, 16.759], [8.669, 9.089, 14.966], [5.559, 8.345, 19.299], [6.691, 10.318, 22.058], [8.444, 9.996, 23.87], [6.576, 2.129, 19.615], [3.191, 5.062, 22.06], [10.382, 1.198, 18.05], [5.591, 4.873, 18.831], [10.187, 10.317, 22.048], [1.492, 6.341, 20.283], [3.186, 2.341, 21.864], [1.658, 4.094, 13.728], [4.941, 0.932, 22.35], [10.191, 8.845, 23.438], [1.439, 0.929, 22.337], [10.18, 2.345, 21.858], [1.656, 9.806, 16.809], [7.293, 5.007, 14.381], [7.381, 3.928, 19.127], [8.439, 2.303, 23.821], [4.941, 6.18, 22.348], [10.178, 6.366, 17.89], [3.192, 8.843, 23.442], [6.701, 7.596, 21.863], [3.194, 7.589, 21.859], [3.193, 10.314, 22.051], [4.935, 4.741, 23.88], [7.352, 9.206, 19.285], [8.406, 6.233, 20.194], [1.44, 7.548, 23.807], [3.79, 9.067, 19.576], [3.366, 2.523, 19.803], [0.646, 8.075, 17.107], [8.45, 7.552, 23.82], [6.69, 5.069, 22.066], [4.146, 8.858, 14.554], [8.439, 0.936, 22.343], [1.44, 6.175, 22.341], [6.467, 6.102, 15.798], [4.934, 2.298, 23.825], [4.916, 1.082, 20.196], [4.946, 7.549, 23.818], [8.44, 4.746, 23.876], [10.19, 5.062, 22.056], [5.055, 3.627, 20.303], [6.696, 8.846, 23.448], [10.186, 3.592, 23.447], [1.442, 9.989, 23.862], [3.057, 7.307, 12.19], [8.872, 6.675, 12.248], [8.762, 5.451, 18.732], [1.694, 4.234, 16.636], [5.095, 2.606, 12.936], [6.755, 8.144, 15.179], [1.565, 3.619, 19.926], [4.79, 6.151, 14.049], [5.203, 6.499, 19.904], [5.347, 9.11, 15.831], [5.229, 2.703, 18.003], [0.374, 6.962, 12.641], [0.064, 9.074, 14.366], [8.115, 3.464, 14.4], [2.716, 1.855, 17.803], [7.451, 5.9, 17.508], [3.395, 4.513, 18.586], [0.912, 3.502, 15.23], [4.422, 7.688, 13.262], [5.263, 8.154, 17.282], [9.693, 3.796, 15.068], [9.207, 8.987, 16.899], [1.356, 0.968, 17.062], [3.705, 4.226, 13.224]]}, "structure_after_r2SCAN": {"cell_angstrom": [10.5, 10.5, 29.0], "elements": "Si O Si O O O O O O Si O O O O Si Si O Si O Si O O O O Si O Si Si O O Si O O Si Si Si O O O Si O Si O O O Si Si Si Si O O O O O O O O O O O Si Si O O Si O O Si O O O O O O O Hf Hf O O Hf O O O Hf O O Hf O Hf O O Hf O Hf O O Hf Hf O O Hf O O Hf O O O O Hf Hf Hf O O O O O Hf O Hf O O O O O O O O Hf Hf O O O Hf Hf Hf O O O O O O Hf Hf O O Po Ge O O O O O O Ge O O O Ge O O O Ge Ge O O O Ge Po", "tags": "000101000011010100011110011110011111011001010010000110010001110111100011112121111121212121212111112212112121222211122122222112111221221212221222111111111111111111111111", "positions_angstrom": [[9.522, 5.212, 6.342], [1.116, 10.161, 7.553], [8.882, 2.516, 6.336], [2.306, 9.669, 11.434], [2.77, 6.05, 5.51], [8.27, 2.848, 12.637], [8.828, 3.955, 5.559], [6.67, 3.954, 8.909], [2.35, 8.626, 5.628], [1.227, 9.735, 5.963], [7.776, 0.898, 17.577], [1.352, 1.777, 15.172], [7.623, 1.512, 6.069], [4.059, 8.238, 9.965], [9.323, 7.994, 6.282], [3.389, 4.407, 9.081], [2.025, 3.406, 5.248], [4.542, 7.228, 8.793], [2.175, 1.933, 7.298], [3.073, 0.486, 10.921], [8.85, 1.305, 10.46], [0.776, 1.832, 9.423], [2.458, 1.902, 11.442], [5.944, 7.46, 7.974], [6.15, 8.318, 6.594], [4.588, 0.396, 11.384], [7.359, 1.06, 16.03], [10.319, 8.022, 9.38], [2.946, 0.43, 9.303], [8.635, 5.38, 7.71], [1.447, 2.0, 5.841], [9.344, 7.046, 10.235], [6.428, 2.061, 10.668], [7.014, 9.274, 11.932], [9.049, 2.732, 11.227], [1.36, 2.782, 10.626], [1.71, 0.561, 5.12], [4.292, 3.117, 9.444], [5.873, 8.141, 12.12], [3.375, 7.465, 6.078], [9.518, 6.581, 5.5], [5.758, 1.355, 11.972], [7.717, 8.217, 6.175], [4.287, 5.729, 9.423], [3.365, 7.484, 7.704], [2.111, 4.739, 6.224], [2.651, 8.2, 10.831], [8.258, 4.146, 8.685], [6.875, 0.624, 7.235], [3.033, 4.495, 7.519], [9.944, 7.774, 7.788], [7.33, 9.59, 10.372], [0.11, 3.019, 11.587], [5.924, 9.937, 6.687], [8.842, 2.826, 7.934], [9.933, 9.569, 9.728], [4.935, 7.755, 5.623], [0.576, 4.932, 6.722], [10.242, 9.147, 5.594], [1.39, 7.774, 9.86], [8.551, 10.413, 9.664], [5.825, 2.662, 9.318], [5.98, 1.523, 8.227], [7.278, 2.591, 15.432], [0.602, 7.429, 13.947], [8.789, 4.035, 10.226], [8.411, 8.618, 12.54], [1.67, 0.915, 8.451], [10.326, 1.927, 5.964], [8.086, 10.448, 8.08], [2.072, 4.145, 10.034], [8.454, 0.404, 15.022], [6.732, 0.215, 12.639], [4.093, 3.41, 14.754], [1.658, 4.589, 23.582], [4.049, 3.409, 16.678], [8.663, 6.034, 22.052], [1.729, 1.057, 19.954], [8.89, 1.034, 19.846], [9.539, 9.948, 18.521], [5.945, 0.196, 15.829], [0.888, 8.962, 18.838], [6.906, 2.198, 21.576], [10.71, 2.331, 19.535], [1.651, 2.145, 23.519], [10.258, 4.156, 18.56], [3.406, 3.441, 23.158], [9.515, 6.954, 14.325], [6.908, 3.448, 23.163], [2.695, 7.175, 17.828], [5.161, 9.839, 23.579], [2.694, 8.107, 19.608], [10.404, 7.441, 21.561], [1.71, 5.13, 18.393], [1.609, 7.018, 15.088], [5.449, 4.986, 16.637], [9.039, 9.084, 14.803], [6.334, 7.965, 19.468], [6.911, 10.168, 21.765], [8.664, 9.846, 23.576], [6.853, 1.87, 19.334], [3.411, 4.912, 21.767], [10.67, 1.178, 17.742], [5.91, 4.623, 18.729], [10.407, 10.167, 21.755], [1.817, 6.303, 19.989], [3.406, 2.191, 21.571], [1.864, 4.144, 13.489], [5.161, 0.782, 22.056], [10.411, 8.695, 23.145], [1.658, 0.779, 22.044], [10.399, 2.195, 21.565], [2.009, 9.828, 16.417], [7.509, 5.036, 14.203], [7.637, 3.64, 18.931], [8.659, 2.153, 23.528], [5.161, 6.03, 22.055], [10.612, 6.419, 17.66], [3.412, 8.693, 23.149], [6.921, 7.446, 21.57], [3.414, 7.439, 21.566], [3.413, 10.164, 21.758], [5.155, 4.591, 23.587], [7.97, 8.979, 19.034], [8.4, 6.221, 19.781], [1.66, 7.398, 23.514], [4.574, 8.763, 19.448], [3.613, 2.35, 19.533], [1.189, 8.049, 16.861], [8.67, 7.402, 23.527], [6.91, 4.918, 21.773], [4.44, 8.729, 14.547], [8.658, 0.786, 22.05], [1.66, 6.025, 22.048], [6.733, 6.127, 15.736], [5.154, 2.148, 23.532], [5.118, 0.918, 19.929], [5.166, 7.399, 23.525], [8.66, 4.596, 23.583], [10.409, 4.912, 21.762], [5.251, 3.441, 20.118], [6.916, 8.696, 23.155], [10.406, 3.442, 23.154], [1.662, 9.839, 23.569], [3.116, 7.348, 12.176], [9.008, 6.599, 12.226], [9.186, 5.558, 18.415], [1.94, 4.201, 16.401], [5.232, 2.568, 12.82], [7.138, 8.147, 14.911], [1.825, 3.524, 19.66], [4.919, 6.033, 13.85], [5.434, 6.219, 19.807], [5.744, 8.971, 15.746], [5.462, 2.541, 17.799], [0.525, 6.794, 12.406], [0.344, 9.033, 13.949], [8.291, 3.479, 14.311], [2.972, 1.79, 17.498], [7.982, 5.749, 17.129], [3.682, 4.402, 18.363], [1.143, 3.514, 14.985], [4.553, 7.62, 13.198], [5.874, 7.814, 17.064], [9.917, 3.828, 14.839], [9.723, 8.98, 16.665], [1.621, 0.965, 16.721], [3.894, 4.221, 13.044]]}, "run_times": ["melt and quench of 2 cells with the learned potential PET-MAD, 64 runs (168 atoms): 3,401 to 5,595 s each on 4 vCPUs (AMD EPYC, Intel Xeon).", "r²SCAN relaxation, 128 runs (168 atoms): 415 to 2,333 s each on 16 vCPUs (AMD EPYC, Intel Xeon).", "HSE06 single point, 4 runs (168 atoms): 967 to 1,011 s each on 16 vCPUs (AMD EPYC)."]}